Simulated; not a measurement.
{"formula": "NaSrBO3", "space_group": "P2_1/c", "property": "infrared spectrum", "method": {"name": "r²SCAN, from the harmonic vibrations at Γ and the Born charges", "program": "dft", "known_error": "In our tests of r²SCAN on 200 measured infrared and Raman lines of 41 crystals, half of the frequencies were within 1.6% and nine in ten within 7%, soft ones worst, but no intensity was compared with a measurement."}, "notes": ["By symmetry, the optical modes are 18Ag + 18Bg, seen in Raman spectra alone; and 17Au + 16Bu, seen in infrared spectra alone.", "Only a few kinds of bond are examined in naming a mode's motion, so it may also stretch others.", "The lines are at their harmonic, transverse frequencies. Stability away from Γ wasn't calculated. Intensities are areas, averaged over directions and for a mole of the formula as it's written. A relative one has the largest as 100, and is null where symmetry forbids the line. Brackets give the direction of the field that is absorbed. Only the main shares of the kinetic energy are given.", "The remaining notes are on the crystal's structure and ground state.", "The gap in r²SCAN is typically 20 to 30% too narrow, by our tests."], "structure": {"cell": {"a": 5.32, "b": 9.24, "c": 6.033, "beta": 100.67}, "sites": [["Na", "4e", 0.2432, 0.2415, 0.4648], ["Sr", "4e", 0.2537, 0.5858, 0.2832], ["B", "4e", 0.2523, 0.5808, 0.7612], ["O", "4e", 0.0705, 0.645, 0.8647], ["O", "4e", 0.2275, 0.0607, 0.1882], ["O", "4e", 0.4599, 0.6581, 0.7175]], "relaxed_in": "r²SCAN", "starting_structure": "a calculated one from the Materials Project"}, "values": {"infrared_active_lines": 33, "strongest_line_cm-1": 1260, "its_intensity_km_per_mol": 960, "total_intensity_km_per_mol": 3074, "highest_polar_longitudinal_frequency_cm-1": 1365, "lines": [{"frequency_cm-1": 89, "symmetry": "Ag", "relative_intensity": null, "raman_active": true, "kinetic_energy": "Sr 50%, O 35%"}, {"frequency_cm-1": 98, "symmetry": "Au (∥ b)", "relative_intensity": 0, "raman_active": false, "kinetic_energy": "Sr 77%, O 18%"}, {"frequency_cm-1": 100, "symmetry": "Bg", "relative_intensity": null, "raman_active": true, "kinetic_energy": "Sr 78%"}, {"frequency_cm-1": 101, "symmetry": "Ag", "relative_intensity": null, "raman_active": true, "kinetic_energy": "Sr 78%, O 15%"}, {"frequency_cm-1": 108, "symmetry": "Ag", "relative_intensity": null, "raman_active": true, "kinetic_energy": "Sr 75%, Na 18%"}, {"frequency_cm-1": 110, "symmetry": "Au (∥ b)", "relative_intensity": 0, "raman_active": false, "kinetic_energy": "Sr 90%"}, {"frequency_cm-1": 110, "symmetry": "Bg", "relative_intensity": null, "raman_active": true, "kinetic_energy": "Sr 87%"}, {"frequency_cm-1": 132, "symmetry": "Bu (⊥ b)", "relative_intensity": 1, "raman_active": false, "kinetic_energy": "Sr 50%, O 48%"}, {"frequency_cm-1": 138, "symmetry": "Ag", "relative_intensity": null, "raman_active": true, "kinetic_energy": "O 47%, Na 27%, Sr 21%"}, {"frequency_cm-1": 138, "symmetry": "Bu (⊥ b)", "relative_intensity": 2, "raman_active": false, "kinetic_energy": "O 46%, Sr 34%, Na 19%"}, {"frequency_cm-1": 145, "symmetry": "Bg", "relative_intensity": null, "raman_active": true, "kinetic_energy": "Sr 93%"}, {"frequency_cm-1": 151, "symmetry": "Au (∥ b)", "relative_intensity": 14, "raman_active": false, "kinetic_energy": "Sr 44%, O 36%"}, {"frequency_cm-1": 154, "symmetry": "Ag", "relative_intensity": null, "raman_active": true, "kinetic_energy": "Sr 41%, O 37%, Na 19%"}, {"frequency_cm-1": 155, "symmetry": "Bu (⊥ b)", "relative_intensity": 3, "raman_active": false, "kinetic_energy": "Sr 46%, O 32%, Na 20%"}, {"frequency_cm-1": 166, "symmetry": "Bg", "relative_intensity": null, "raman_active": true, "kinetic_energy": "O 92%", "motion": "turns BO₃ groups"}, {"frequency_cm-1": 174, "symmetry": "Bu (⊥ b)", "relative_intensity": 17, "raman_active": false, "kinetic_energy": "O 49%, Sr 33%"}, {"frequency_cm-1": 178, "symmetry": "Ag", "relative_intensity": null, "raman_active": true, "kinetic_energy": "O 66%", "motion": "shifts BO₃ groups"}, {"frequency_cm-1": 180, "symmetry": "Bu (⊥ b)", "relative_intensity": 1, "raman_active": false, "kinetic_energy": "Na 51%, O 37%"}, {"frequency_cm-1": 185, "symmetry": "Au (∥ b)", "relative_intensity": 0, "raman_active": false, "kinetic_energy": "O 71%, Sr 20%"}, {"frequency_cm-1": 186, "symmetry": "Bg", "relative_intensity": null, "raman_active": true, "kinetic_energy": "O 63%, Na 21%"}, {"frequency_cm-1": 197, "symmetry": "Au (∥ b)", "relative_intensity": 4, "raman_active": false, "kinetic_energy": "Na 63%, O 36%"}, {"frequency_cm-1": 201, "symmetry": "Au (∥ b)", "relative_intensity": 2, "raman_active": false, "kinetic_energy": "O 82%", "motion": "shifts BO₃ groups"}, {"frequency_cm-1": 207, "symmetry": "Ag", "relative_intensity": null, "raman_active": true, "kinetic_energy": "O 51%, Na 29%"}, {"frequency_cm-1": 209, "symmetry": "Bu (⊥ b)", "relative_intensity": 18, "raman_active": false, "kinetic_energy": "O 64%, Na 19%"}, {"frequency_cm-1": 209, "symmetry": "Bg", "relative_intensity": null, "raman_active": true, "kinetic_energy": "O 77%"}, {"frequency_cm-1": 218, "symmetry": "Bg", "relative_intensity": null, "raman_active": true, "kinetic_energy": "Na 71%, O 16%"}, {"frequency_cm-1": 221, "symmetry": "Au (∥ b)", "relative_intensity": 0, "raman_active": false, "kinetic_energy": "O 79%"}, {"frequency_cm-1": 222, "symmetry": "Ag", "relative_intensity": null, "raman_active": true, "kinetic_energy": "O 56%, Na 33%"}, {"frequency_cm-1": 223, "symmetry": "Bg", "relative_intensity": null, "raman_active": true, "kinetic_energy": "O 78%", "motion": "turns BO₃ groups"}, {"frequency_cm-1": 228, "symmetry": "Ag", "relative_intensity": null, "raman_active": true, "kinetic_energy": "O 65%, Na 24%"}, {"frequency_cm-1": 240, "symmetry": "Au (∥ b)", "relative_intensity": 0, "raman_active": false, "kinetic_energy": "O 80%, Na 17%", "motion": "turns BO₃ groups"}, {"frequency_cm-1": 250, "symmetry": "Ag", "relative_intensity": null, "raman_active": true, "kinetic_energy": "O 60%, Na 36%"}, {"frequency_cm-1": 255, "symmetry": "Bu (⊥ b)", "relative_intensity": 2, "raman_active": false, "kinetic_energy": "O 74%, Na 18%", "motion": "turns BO₃ groups"}, {"frequency_cm-1": 257, "symmetry": "Au (∥ b)", "relative_intensity": 0, "raman_active": false, "kinetic_energy": "O 67%, Na 27%"}, {"frequency_cm-1": 257, "symmetry": "Ag", "relative_intensity": null, "raman_active": true, "kinetic_energy": "O 80%, Na 17%", "motion": "turns BO₃ groups"}, {"frequency_cm-1": 261, "symmetry": "Bu (⊥ b)", "relative_intensity": 11, "raman_active": false, "kinetic_energy": "Na 57%, O 37%"}, {"frequency_cm-1": 262, "symmetry": "Bg", "relative_intensity": null, "raman_active": true, "kinetic_energy": "O 64%, Na 29%"}, {"frequency_cm-1": 274, "symmetry": "Bu (⊥ b)", "relative_intensity": 0, "raman_active": false, "kinetic_energy": "O 81%, B 16%", "motion": "shifts BO₃ groups"}, {"frequency_cm-1": 275, "symmetry": "Bg", "relative_intensity": null, "raman_active": true, "kinetic_energy": "O 62%, Na 26%", "motion": "shifts BO₃ groups"}, {"frequency_cm-1": 281, "symmetry": "Bu (⊥ b)", "relative_intensity": 18, "raman_active": false, "kinetic_energy": "Na 73%, O 22%"}, {"frequency_cm-1": 281, "symmetry": "Au (∥ b)", "relative_intensity": 12, "raman_active": false, "kinetic_energy": "Na 74%, O 23%"}, {"frequency_cm-1": 284, "symmetry": "Bg", "relative_intensity": null, "raman_active": true, "kinetic_energy": "Na 58%, O 36%"}, {"frequency_cm-1": 292, "symmetry": "Ag", "relative_intensity": null, "raman_active": true, "kinetic_energy": "Na 62%, O 29%"}, {"frequency_cm-1": 294, "symmetry": "Au (∥ b)", "relative_intensity": 1, "raman_active": false, "kinetic_energy": "Na 76%, O 24%"}, {"frequency_cm-1": 303, "symmetry": "Bg", "relative_intensity": null, "raman_active": true, "kinetic_energy": "Na 52%, O 35%"}, {"frequency_cm-1": 579, "symmetry": "Au (∥ b)", "relative_intensity": 2, "raman_active": false, "kinetic_energy": "O 89%", "motion": "bends BO₃ groups"}, {"frequency_cm-1": 582, "symmetry": "Ag", "relative_intensity": null, "raman_active": true, "kinetic_energy": "O 91%", "motion": "bends BO₃ groups"}, {"frequency_cm-1": 590, "symmetry": "Bu (⊥ b)", "relative_intensity": 0, "raman_active": false, "kinetic_energy": "O 90%", "motion": "bends BO₃ groups"}, {"frequency_cm-1": 591, "symmetry": "Bg", "relative_intensity": null, "raman_active": true, "kinetic_energy": "O 91%", "motion": "bends BO₃ groups"}, {"frequency_cm-1": 601, "symmetry": "Au (∥ b)", "relative_intensity": 0, "raman_active": false, "kinetic_energy": "O 90%", "motion": "bends BO₃ groups"}, {"frequency_cm-1": 601, "symmetry": "Bu (⊥ b)", "relative_intensity": 3, "raman_active": false, "kinetic_energy": "O 90%", "motion": "bends BO₃ groups"}, {"frequency_cm-1": 603, "symmetry": "Ag", "relative_intensity": null, "raman_active": true, "kinetic_energy": "O 91%", "motion": "bends BO₃ groups"}, {"frequency_cm-1": 614, "symmetry": "Bg", "relative_intensity": null, "raman_active": true, "kinetic_energy": "O 91%", "motion": "bends BO₃ groups"}, {"frequency_cm-1": 780, "symmetry": "Au (∥ b)", "relative_intensity": 0, "raman_active": false, "kinetic_energy": "B 83%, O 17%", "motion": "bends BO₃ groups"}, {"frequency_cm-1": 781, "symmetry": "Bu (⊥ b)", "relative_intensity": 8, "raman_active": false, "kinetic_energy": "B 84%, O 16%", "motion": "bends BO₃ groups"}, {"frequency_cm-1": 788, "symmetry": "Ag", "relative_intensity": null, "raman_active": true, "kinetic_energy": "B 82%, O 18%", "motion": "bends BO₃ groups"}, {"frequency_cm-1": 788, "symmetry": "Bg", "relative_intensity": null, "raman_active": true, "kinetic_energy": "B 81%, O 19%", "motion": "bends BO₃ groups"}, {"frequency_cm-1": 928, "symmetry": "Bu (⊥ b)", "relative_intensity": 0, "raman_active": false, "kinetic_energy": "O 100%", "motion": "stretches B–O symmetrically"}, {"frequency_cm-1": 931, "symmetry": "Bg", "relative_intensity": null, "raman_active": true, "kinetic_energy": "O 99%", "motion": "stretches B–O symmetrically"}, {"frequency_cm-1": 935, "symmetry": "Ag", "relative_intensity": null, "raman_active": true, "kinetic_energy": "O 100%", "motion": "stretches B–O symmetrically"}, {"frequency_cm-1": 935, "symmetry": "Au (∥ b)", "relative_intensity": 0, "raman_active": false, "kinetic_energy": "O 100%", "motion": "stretches B–O symmetrically"}, {"frequency_cm-1": 1246, "symmetry": "Ag", "relative_intensity": null, "raman_active": true, "kinetic_energy": "B 73%, O 27%", "motion": "stretches B–O antisymmetrically"}, {"frequency_cm-1": 1246, "symmetry": "Au (∥ b)", "relative_intensity": 37, "raman_active": false, "kinetic_energy": "B 73%, O 27%", "motion": "stretches B–O antisymmetrically"}, {"frequency_cm-1": 1256, "symmetry": "Bg", "relative_intensity": null, "raman_active": true, "kinetic_energy": "B 73%, O 27%", "motion": "stretches B–O antisymmetrically"}, {"frequency_cm-1": 1260, "symmetry": "Bu (⊥ b)", "relative_intensity": 100, "raman_active": false, "kinetic_energy": "B 74%, O 26%", "motion": "stretches B–O antisymmetrically"}, {"frequency_cm-1": 1265, "symmetry": "Au (∥ b)", "relative_intensity": 47, "raman_active": false, "kinetic_energy": "B 74%, O 26%", "motion": "stretches B–O antisymmetrically"}, {"frequency_cm-1": 1270, "symmetry": "Ag", "relative_intensity": null, "raman_active": true, "kinetic_energy": "B 74%, O 26%", "motion": "stretches B–O antisymmetrically"}, {"frequency_cm-1": 1280, "symmetry": "Bg", "relative_intensity": null, "raman_active": true, "kinetic_energy": "B 73%, O 27%", "motion": "stretches B–O antisymmetrically"}, {"frequency_cm-1": 1338, "symmetry": "Bu (⊥ b)", "relative_intensity": 11, "raman_active": false, "kinetic_energy": "B 70%, O 30%", "motion": "stretches B–O antisymmetrically"}]}, "ground_state": {"method": "r²SCAN", "program": "dft", "energy_above_hull_meV_per_atom": 0, "magnetic_order": "none"}, "notes_on_the_results": {"notes": ["The Born charges, as means over directions and each element's atoms, are 1.09 for Na, 2.42 for Sr, 1.67 for B and −1.73 for O. A line's dipole needn't follow from the mean Born charges, since their principal values run from 0.30 to 2.47 for B and from −2.28 to −1.25 for O."]}, "run_times": {"this_property": ["r²SCAN DFPT Γ-point phonons, permittivity and Born charges with their ground state (24 atoms, 32 k-points, further k-points of its own for the field's response): 55 s on 16 vCPUs (AMD EPYC)."]}}